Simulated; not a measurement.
{"formula": "La8P3Te4S", "space_group": "R-3m", "property": "optical response and colour of a metal", "method": {"name": "r²SCAN+rVV10", "program": "dft", "known_error": "In our tests on 21 metals, its reflectance near 633 nm missed the measured one by 4 percentage points in the median, but by 19 to 28 in copper, TiN and AuAl₂, and in an earlier test by 38 in VN."}, "notes": ["The spectrum is that of independent particles, without local fields or spin–orbit coupling. The free electrons' damping isn't calculated, but taken as 0.1 eV. The transitions between bands are smeared by 0.1 eV, and their lifetimes, which would smooth peaks and dips, are left out.", "A reflectance is a flat surface's at normal incidence, and the colour is that of its mirror reflection in daylight. They and ε are means over polarisations. The film is free-standing and has that mean ε, and the sunlight is AM1.5G. The sphere is far smaller than the wavelength, and a value for a range is a mean over photon energy. The dip is the lowest clear local minimum from 390 to 750 nm, and its place is only rough.", "r²SCAN+rVV10 misplaces the f levels of La, so the transitions from or to them are unreliable.", "The lowest plasmon is taken as the first energy at which ε₁ rises through zero with an ε₂ under 2, or under 5 if that zero is sharp. The strongest peak of energy loss can lie far higher."], "structure": {"cell": {"a": 8.678, "c": 22.234}, "sites": [["La", "6c", 0, 0, 0.2387], ["La", "18h", 0.1653, 0.8347, 0.0948], ["P", "9d", 0.5, 0, 0.5], ["Te", "3a", 0, 0, 0], ["Te", "9e", 0.5, 0, 0], ["S", "3b", 0, 0, 0.5]], "relaxed_in": "r²SCAN+rVV10", "starting_structure": "a calculated one from the Alexandria database"}, "values": {"unscreened_plasma_energy_of_free_electrons_eV": 2.93, "least_unscreened_plasma_energy_over_polarisations_eV": 2.21, "polarisation_of_plasmon_and_onset": "across c", "lowest_plasmon_eV": 1.61, "interband_onset_eV": null, "width_of_clear_window_above_plasmon_eV": 0.0, "reflectance_percent": {"450 nm": 25, "550 nm": 23, "633 nm": 14, "650 nm": 13}, "permittivity_at_633_nm": {"ε1": 4.3, "ε2": 1.8}, "dip_in_reflectance": {"wavelength_nm": 710, "reflectance_percent": 10}, "interband_ε2": {"0.5 eV": 35, "0.75 eV": 9.1, "1 eV": 15, "1.25 eV": 6.0, "1.5 eV": 2.9, "2 eV": 1.7, "3 eV": 5.4, "5 eV": 8.3}, "colour_CIELAB": {"L*": 54, "a*": -9, "b*": -7, "C*": 11}, "sunlight_absorbed_by_an_opaque_piece_percent": 61, "daylight_through_a_10_nm_film_percent": 69, "width_of_hyperbolic_range_eV": 0.25, "absorption_of_a_small_sphere_in_water_um2_per_um3": {"400 to 700 nm": 8.5, "700 to 1350 nm": 20}, "mean_interband_ε2_from_800_to_2500_nm": 11}, "ground_state": {"method": "r²SCAN+rVV10", "program": "dft", "energy_above_hull_meV_per_atom": 0, "magnetic_order": "none"}, "notes_on_the_results": {"notes": ["The free electrons' plasma energy is 2.93 eV (3.2 across c and 2.2 along c). The plasmon is given for light polarised across c, where the crystal conducts best. With the transitions between bands, the lowest plasmon lies at 1.61 eV, where that polarisation's ε₁ rises through zero and ε₂, with the free electrons' part, is 1.5. By axis, the lowest plasmons are: 1.61 eV across c and none under 8 eV (a zero at 0.58 eV is too damped) along c.", "Up to 8 eV, the mean ε₂ of the transitions between bands has a local peak of 9.3 at 4.2 eV. For light polarised across c, the ε₂ of the transitions between bands is already over 1 at 0.3 eV, the lowest energy that is looked at, so no onset is given. It is over 1 at the plasmon, so no clear window, in which it would stay under 1, opens there.", "At 633 nm, depending on the polarisation, it reflects 14% across c and 16% along c, a contrast of 2 points.", "Between 0.5 and 5 eV, a small sphere of it in water absorbs with its most prominent peak at 1.42 eV, where its cross-section for each volume is 50 μm² per μm³ and ε is −3.0 + 2.3i for the polarisation that absorbs most. The sphere's plasmon needs ε₁ near −3.5 and a small ε₂.", "From 0.63 eV to 0.88 eV the crystal is hyperbolic: ε₁ is negative for one polarisation and positive for another, and in both larger in size than ε₂. The loss matters least at 0.76 eV, where ε is −27 + 13i across c and 16 + 7.0i along c. Its lower end is set by the positive ε₁, and just beyond it ε is 3.7 + 4.5i along c. Its upper end is set by the positive ε₁, and just beyond it ε is 21 + 22i along c."]}, "run_times": {"this_property": ["r²SCAN+rVV10 single point with independent-particle optics (16 atoms, 5×5×5 k-mesh, 313 bands, k·p interpolation between the k-points): 93 s on 16 vCPUs (AMD EPYC)."]}}